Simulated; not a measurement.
{"formula": "BaSrCaWO6", "space_group": "P-1", "property": "orbital make-up of the electronic states", "method": {"name": "r²SCAN, with Löwdin's projections of the states", "program": "our DFT code", "known_error": "In our tests on 61 crystals, our DFT code and VASP agreed within 0.05 eV on a centre and 1 point on a share nine times in ten, but another choice of orbitals often changes a share by 10 to 60% of itself, and typically moves a centre by 0.1 eV, or by 0.3 for an early metal's d and 0.7 for a metal's p."}, "notes": ["Our DFT code projects the states on free atoms' orbitals, made orthogonal by Löwdin's method, and our own script averages over energy, so counts and shares are approximate.", "A shell's centre is the mean energy of the middle 80% of its filled states, over all its element's atoms, and its marks are the means around their 10% and 90% points. Its count includes its share of the bonds, so a formally empty shell has one too.", "What a shell has below the lowest energy that is counted, as in the 2s bands of N, O and F, is left out, so its count can be short.", "Energies are from the valence-band top, and states are counted down to −12 eV, or −17 for Ba 5p. A shell may have gaps between its marks, so its centre is a mean and needn't be a level. Weight in a distant band can pull a mark far out, and the centre too.", "The shares of the highest filled and the lowest empty state are means over any states that are degenerate with them. Those within 0.3 eV can differ, since a flatter band nearby can outweigh that state.", "The rest of the states lies in shells that aren't named, such as most elements' outer s, or in no orbital, as between the atoms. Most metals' empty p shells aren't projected on, so their neighbours' counts and shares take in part of that weight.", "The empty d shells of Ba, Sr and Ca are projected on for the shares, and not for the counts.", "The d shells of Ba, Sr and Ca are wide enough to take in part of the neighbours' states, so their weight in the filled states can be too high.", "These states are calculated without spin–orbit coupling, which would split Ba 5p and W 5d.", "The remaining notes are on the crystal's structure and ground state.", "In a wide-gap oxide of Ti, V, Nb, Ta, Mo or W, the gap in r²SCAN is typically 0 to 15% below the measured edge of absorption, by our tests."], "values": {"filled_shells": {"Ba 5p": {"electrons_per_atom": 5.9, "centre_eV": -10.26, "lower_mark_eV": -10.4, "upper_mark_eV": -9.2}, "W 5d": {"electrons_per_atom": 3.0, "centre_eV": -3.74, "lower_mark_eV": -4.2, "upper_mark_eV": -3.3}, "O 2p": {"electrons_per_atom": 5.1, "centre_eV": -1.69, "lower_mark_eV": -3.9, "upper_mark_eV": -0.3}}, "shares_within_0.3_eV_of_the_valence_band_top_percent": {"O 2p": 95, "Sr 4d": 1, "Ba 5d": 1, "Ca 3d": 1, "the rest": 2}, "shares_within_0.3_eV_of_the_conduction_band_bottom_percent": {"W 5d": 61, "O 2p": 17, "Ca 3d": 10, "Ba 5d": 5, "Sr 4d": 4, "the rest": 4}, "shares_of_the_highest_filled_state_percent": {"O 2p": 96, "Ba 5d": 2, "the rest": 1}, "shares_of_the_lowest_empty_state_percent": {"W 5d": 63, "Ca 3d": 11, "O 2p": 11, "Ba 5d": 6, "Sr 4d": 4, "the rest": 4}}, "structure": {"cell": {"a": 5.884, "b": 5.885, "c": 8.31, "alpha": 90.38, "beta": 90.29, "gamma": 89.8}, "sites": [["Ba", "2i", 0.004, 0.5146, 0.7498], ["Sr", "2i", 0.498, 0.0227, 0.7505], ["Ca", "1a", 0, 0, 0], ["Ca", "1h", 0.5, 0.5, 0.5], ["W", "1b", 0, 0, 0.5], ["W", "1e", 0.5, 0.5, 0], ["O", "2i", 0.0675, -0.0166, 0.2731], ["O", "2i", 0.2053, 0.2516, 0.5217], ["O", "2i", 0.2432, 0.3003, 0.985], ["O", "2i", 0.2518, 0.7982, 0.5439], ["O", "2i", 0.3077, 0.7606, 0.9581], ["O", "2i", 0.4515, 0.5401, 0.2274]], "relaxed_in": "r²SCAN", "starting_structure": "a calculated one from the Materials Project"}, "ground_state": {"method": "r²SCAN", "program": "our DFT code", "energy_above_hull_meV_per_atom": 14, "magnetic_order": "none"}, "notes_on_the_results": {"notes": ["The highest energy at which Ba 5p holds most of the states is −10.08 eV, and the next band begins 5.60 eV above that."]}, "run_times": {"this_property": ["Our DFT code, r²SCAN single point with density of states, 2 runs (20 atoms, 75 k-points, 700-point k-mesh for the density of states): 72 to 73 s each on 16 vCPUs (AMD EPYC).", "Of these, the runs added for the analysis of the shells (methods run: r²SCAN) used 19 vCPU-minutes.", "Of these, the runs added for the analysis of the band edges (methods run: r²SCAN) used 19 vCPU-minutes.", "A calculation may also rest on runs that weren't added for it."]}}